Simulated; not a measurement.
{"formula": "In4Sn3O12", "space_group": "P1", "property": "point defect", "of": {"defect": "In vacancy", "site": ["In", "1a", 0, 0, 0]}, "method": {"name": "r²SCAN supercell at one k-point, searched from several starting structures in PBEsol, corrected for its size, and set against HSE06's band edges", "program": "VASP 6.6.1, with our DFT code for the band edges and the permittivity, our DFT code for the search for higher spins, and pydefect 0.10.1 for the correction", "known_error": "This sort of defect wasn't checked systematically, but donors' levels deeper than 0.1 eV were 0.4 eV from measured ones on average, and anion vacancies' 0.6 eV, and localised holes were up to 0.8 eV too deep; formation energies were 0.5 eV off for Schottky and Frenkel pairs, nearly all in halides, and a like calculation of neutral oxygen vacancies was 0.8 eV off."}, "notes": ["At a charge of −1 or above, the vacancy's holes can bond the anions around it in many ways. So further starting structures brought those anions together, or moved one towards the empty site. The most promising new structures, if any, were also relaxed in r²SCAN, and count where it finds them clearly lower. A still lower one isn't ruled out.", "O₂ is taken as no richer than at 1000 K and 1 bar, and all else is at 0 K.", "The remaining notes are on the crystal's structure and ground state.", "The gap of an oxide of Zn, Cd, In or tetravalent Sn in r²SCAN is often half the real one."], "caution": "Some of these results are doubtful; see the notes after them.", "values": {"host_band_gap_eV": 2.75, "stable_charges": null, "transition_levels": [{"charges": "+3/+2", "above_valence_band_eV": null, "below_conduction_band_eV": null}, {"charges": "+2/+1", "above_valence_band_eV": 1.14, "below_conduction_band_eV": 1.6}, {"charges": "+1/0", "above_valence_band_eV": 1.71, "below_conduction_band_eV": 1.04}, {"charges": "0/-1", "above_valence_band_eV": null, "below_conduction_band_eV": null}, {"charges": "-1/-3", "above_valence_band_eV": null, "below_conduction_band_eV": null}], "formation_energy_with_fermi_level_at_valence_band_top_eV": {"+3": null, "+2": 2.25, "+1": 3.39, "0": 5.09, "-1": null, "-3": 10.97}, "formation_energy_with_fermi_level_in_mid_gap_eV": 4.76, "growth_for_these_energies": {"favours_the_defect": "most", "chemical_potentials_from_elements_at_0_K_eV": {"In": -2.98}, "in_equilibrium_with": ["the phases into which the crystal would decompose, in its place", "O₂ gas at 1000 K and 1 bar", "solid In₂O₃ from the Materials Project"]}, "opposite_growth": {"chemical_potentials_from_elements_at_0_K_eV": {"In": -0.42}, "in_equilibrium_with": ["the phases into which the crystal would decompose, in its place", "elemental Sn", "solid In₂O₃ from the Materials Project", "solid SnO₂ from the Materials Project"], "adds_to_formation_energy_eV": 2.55}, "unpaired_electrons": {"+3": 2, "+2": 1, "+1": 2, "0": 1, "-1": 0, "-3": 0}}, "structure": {"cell": {"a": 6.184, "b": 6.242, "c": 6.273, "alpha": 99.47, "beta": 99.46, "gamma": 99.46}, "sites": [["In", "1a", 0, 0, 0], ["In", "1a", 0.0924, 0.5525, 0.2547], ["In", "1a", 0.5343, 0.2897, 0.18], ["In", "1a", 0.7058, 0.8153, 0.4666], ["Sn", "1a", 0.2558, 0.0831, 0.5444], ["Sn", "1a", 0.3968, 0.6902, 0.8627], ["Sn", "1a", 0.7922, 0.3746, 0.7243], ["O", "1a", 0.0781, 0.5859, 0.9063], ["O", "1a", 0.2159, 0.2647, 0.294], ["O", "1a", 0.3022, 0.7595, 0.5544], ["O", "1a", 0.3403, 0.0032, 0.9568], ["O", "1a", 0.4521, 0.373, 0.7511], ["O", "1a", 0.478, 0.6252, 0.1739], ["O", "1a", 0.574, 0.105, 0.4609], ["O", "1a", 0.7147, 0.7684, 0.8058], ["O", "1a", 0.8106, 0.2736, 0.0248], ["O", "1a", 0.8144, 0.4975, 0.4479], ["O", "1a", 0.9856, 0.1179, 0.6822], ["O", "1a", 0.9841, 0.8667, 0.2874]], "relaxed_in": "r²SCAN", "starting_structure": "a calculated one from the Materials Project"}, "ground_state": {"method": "r²SCAN", "program": "our DFT code", "energy_above_hull_meV_per_atom": 40, "magnetic_order": "none"}, "notes_on_the_results": {"notes": ["Charges from +3 to −3 were calculated, in a supercell of 76 atoms whose images lie 9.5 Å apart. There, at one mean-value k-point, away from Γ, VASP relaxed 71 defect structures with PBEsol, and then, with r²SCAN, the best at each charge that the defect held. A relaxation stops, often at its first step in the second functional, once it is predicted to gain under 4 meV more in the first or 8 meV in the second, and that gain is counted. One that runs out of steps may have up to 50 meV left. The size correction (after Kumagai and Oba) uses a static permittivity of 15.9 to 19.7 by axis. Of three sites it is on the one that is lowest at a charge of −3, by 0.06 and 0.29 eV in PBEsol. Its other charges were started only there, and on another site its levels may differ. Of the four sites that In has, only three were calculated.", "Aligned by the mean electrostatic potential, HSE06's valence-band top lies 0.78 eV below r²SCAN's, and its conduction-band bottom 0.17 eV above r²SCAN's, whose gap is 1.80 eV with the supercell's settings. These values leave out spin–orbit coupling, which hardly changes the ground state's gap. Unless it is said below, a deep level stays put while those edges move, so its depth changes by that edge's shift.", "At a charge of −3, its 6 nearest O (at first 2.12 to 2.32 Å away) move about 0.2 Å outwards. At a charge of 0, with one unpaired electron and 91% of the atoms' spin on two O, one O atom nearby moves 1.0 Å, and then has 1 O at 1.35 Å, while one other O atom moves 0.9 Å. At a charge of +1, with two unpaired electrons and 88% of the atoms' spin on two O, one O atom nearby moves 1.3 Å towards the site, and then has 1 O at 1.24 Å, while one other O atom moves 0.9 Å towards the site. At a charge of +2, with one unpaired electron and 85% of the atoms' spin on three O, one O atom nearby moves 2.1 Å, into the empty site, and then has 2 O at 1.34 to 1.38 Å. At a charge of +3, with two unpaired electrons and 57% of the atoms' spin on two O, one O atom nearby moves 2.1 Å, into the empty site, and then has 2 O at 1.35 to 1.40 Å.", "These energies put the crystal 40 meV per atom above its competing phases of other formulas, so it is taken as level with them, which narrows the chemical potentials' range or fixes them.", "Where a closed shell's last filled and first empty orbitals lay close in energy and were at least partly localised, our DFT code relaxed it in r²SCAN both without spin and as a triplet. For the charge of +3, where they lay 0.06 eV apart, the triplet was then relaxed in VASP too, and there it lies 0.37 eV lower than the closed shell, and so takes its place. No state with opposed spins and no net moment was sought.", "The energy for the charge of −2 is that of a trapped hole, with its self-interaction taken out.", "At a charge of +2 the defect can capture an electron from the conduction-band bottom, which frees 1.60 eV. Its luminescence isn't settled, since with the atoms held the charge of +1 didn't stay on the defect, so these numbers are only for information. The atoms then rearrange, by 12.4 amu^½ Å in mass-weighted distance, and give 2.31 eV to phonons, which is more than that, so it gives off no light. Of that relaxation, 0.25 eV is the correction for the cell's size, mostly for the ions' polarisation beyond it. The motion and its forces are only those within the cell. An atom moves by 1.5 Å or more, so that distance is too long if a like site lies nearer. By the forces that set off that motion, the phonons' mean energy is 6 meV, and so the Huang–Rhys factor is 357. The two states' parabolas cross 0.05 eV up, which is the classical barrier to capture without light. Any error in HSE06's gap passes into these energies.", "This method gives each carrier all of its band edge's move from r²SCAN to HSE06, or none of it, though a carrier may really take a part. Carriers that several atoms near the defect share are given none, which may leave the calculated state too low at a charge of +3 and +2. So the energy at a charge of +3 turns on that, and isn't settled. That leaves the list of stable charges and the level (+3/+2) unsettled.", "The closed shell at a charge of −1 came out unstable beside a stable open one, from whose structure it wasn't started. So a lower form or spin of it may have been missed, and its energy and levels aren't settled. With the Fermi level at the valence-band top, Sn on In's site and a distant vacancy of Sn together seem to cost less, so there this vacancy may turn into such a pair.", "These numbers aren't settled, and are only for information. The charges that came out stable are +3, +2, +1, 0 and −3. With the Fermi level at the valence-band top, the formation energy came out at 1.53 eV at a charge of +3 and 7.34 eV at −1. Counted from the valence-band top, the runs put the level (+3/+2) at 0.72 eV and the level (0/−3) at 1.96 eV.", "With the Fermi level at the valence-band top, the formation energy is 9.17 eV at a charge of −2. By these runs that charge is never stable.", "The size correction reaches 1.9 eV, so the energy at a charge of −3 is less sure. By this method, the last hole at a charge of +3 is bound hardly more deeply, if at all, than one that traps itself in the perfect crystal, which gains 0.64 eV with its self-interaction avoided. So it may belong or pass to the host, and that charge may not be stable. Its structure at a charge of −1 isn't described here, and may differ by bonds that are broken or made. Each charge's spin was chosen at a k-point that splits degenerate levels, and in PBEsol unless another came close there or a triplet was run as above, so a higher one may be the true one. Only the nearest neighbours are listed, so longer bonds may be left out. HSE06 often makes so wide a gap too narrow, by a few tenths of an eV or, in the widest, by over 2 eV, so levels may lie further from one edge or both than is given, and one just inside the true gap may be missed. The edges' error also passes into the formation energies of charged states, and of those with a shallow or localised carrier.", "Another form of this crystal is 1 meV per atom lower, so this one may be unstable to a distortion that this supercell can't hold."]}, "run_times": {"this_property": ["Our DFT code, r²SCAN single point (19 atoms, 48 k-points): 17 s on 4 vCPUs (AMD EPYC).", "Our DFT code, HSE06 single point with band energies (19 atoms, 48 k-points, bands at 1 k-point): 2.6 min on 16 vCPUs (AMD EPYC).", "Our DFT code, r²SCAN single point with band energies (19 atoms, 100 k-points, bands at 4 k-points): 13 s on 16 vCPUs (AMD EPYC).", "Our DFT code, r²SCAN DFPT Γ-point phonons, permittivity and Born charges with their ground state (19 atoms, 75 k-points, further k-points of its own for the field's response): 5.1 min on 16 vCPUs (AMD EPYC).", "pydefect, finite-size charge corrections, 92 runs: 2 to 7 s each on 4 vCPUs, summing to 4.2 min.", "Our DFT code, r²SCAN relaxation of a supercell's atoms, to compare its spins, 2 runs (75 atoms, 1 k-point): 4.7 min (5 steps) and 14 min (spin-polarised, 8 steps) on 4 vCPUs (Intel Xeon).", "Its runs, timed or not, include those on the perfect crystal, and any on an element, but not those behind its hull of competing phases."]}}